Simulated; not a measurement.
{"material": "amorphous Sc₀.₈Ba₀.₂O₁.₄ on InSb", "family": "amorphous insulators on silicon, germanium and other cubic channels", "design": {"channel": "InSb", "host": "Sc", "guest": "Ba", "share": 0.2, "nitrogen": 0}, "what": "one periodic stack of amorphous Sc₀.₈Ba₀.₂O₁.₄ and InSb(001), with two interfaces", "formula": "Ba15In48Sc60O117Sb40", "method": "A stack is periodic, with two abrupt interfaces on InSb(001), and has no native oxide, interlayer, hydrogen or fixed charge. Both of the channel's faces end in In. The insulator has just enough extra anions to take the electrons of the faces' cut bonds. The insulator was melted and quenched between the faces by the learned potential PET-MAD, with every mass set to 25 u, under restraints that keep the channel whole, its back bonds free of anions, the anions apart and the film unpolarised. Then r²SCAN relaxed it for up to about eight steps at one k-point, with the channel's inner planes held, and lined up the two sides by the potentials at their atoms. The insulator's edges are medians over 6 cells of the glass alone, which PET-MAD quenched and r²SCAN relaxed. They are from PBE0 with 1/ε∞ of exact exchange, in one snapshot of PET-MAD's zero-point and 300 K vibrations. The channel's edges are HSE06's at r²SCAN's lattice, with the valence edge raised as spin–orbit coupling raises r²SCAN's. The code is our DFT code, but for the channel's lattice and spin–orbit shift and the glass's ε∞, which are VASP's.", "check_against_measurements": {"summary": "This method failed its check, against internal photoemission from one group on 12 channels and photoemission from seven groups on silicon. Between channels, a change in the insulator's conduction edge over the channel's valence edge was 0.68 eV off (root mean square), where 0.5 was allowed and predicting no change gives 0.70. A change of insulator was 0.69 eV off for electrons, against 0.64, and 0.87 for holes, against 0.92. Without silica, both were about twice as far off as predicting no change. Against internal photoemission, the conduction edges of insulators other than silica lay 0.5 eV too low on silicon, on average, and 0.5 eV too high on germanium. Barriers for holes were 0.7 eV too high on average, and Al₂O₃'s and HfO₂'s on silicon 0.9 to 2.3 eV too high. Nine of the alloy channels weren't compared, SiGe among them. The channel's gap, which the barrier for electrons subtracts, is unchecked, as are the density, the permittivity and the bonds.", "properties": {}}, "caveats": ["The potential feels no long-range field, and it sets where the ions near the interface end up, and so the interface's dipole. Melting eight pairs again in r²SCAN moved their mean barriers by up to 0.7 eV, and the standard errors leave that out.", "A stack has a gap if r²SCAN gives it over 0.3 eV at its one k-point. The others are averaged in, and the mean is unsound if they are the majority.", "By our own rule, a cell is partly crystallised if its cations' strongest Bragg peak is over half a perfect crystal's. Glassy ones have 0.15 to 0.4 of it, and some lie between.", "The hybrid's gaps of these glasses can miss those of real films by about 2 eV either way. Silica's is 9.9 eV against a measured 8.9 (Afanas'ev and Stesmans, 2000)."], "caution": "Some of these results are doubtful; see the notes after them.", "this_stack": {"electron_barrier_ev": 3.05, "hole_barrier_ev": 2.54, "r2scan_gap_at_one_k_point_ev": 1.01}, "mean_of_all_stacks": {"electron_barrier_ev": 3.258, "hole_barrier_ev": 2.333, "percent_with_a_gap": 80.0}, "partly_crystallised": false, "strongest_bragg_peak_of_the_cations": 0.152, "mean_atom_of_the_channel_faces": {"bonds_to_insulator_anions": 2.125, "bonds_to_insulator_cations": 0.312, "bonds_along_the_face": 0.0, "share_with_under_four_bonds": 0.062}, "largest_force_left_ev_angstrom": 0.3, "quench_ps": 13.8, "structure_from_learned_potential": {"lattice_angstrom": [[13.113, 0.0, 0.0], [0.0, 13.113, 0.0], [0.0, 0.0, 36.618]], "sites_fractional": [["In", 0.0204, 0.0716, 0.4777], ["In", 0.2526, 0.24, 0.4437], ["In", 0.0194, 0.5086, 0.449], ["In", 0.231, 0.7289, 0.4392], ["In", 0.5265, 0.0319, 0.453], ["In", 0.7397, 0.2027, 0.4369], ["In", 0.5478, 0.5163, 0.4502], ["In", 0.7317, 0.7284, 0.4477], ["Sb", 0.1267, 0.3717, 0.4032], ["Sb", 0.3832, 0.1167, 0.4014], ["Sb", 0.1119, 0.8876, 0.4103], ["Sb", 0.3935, 0.6198, 0.4047], ["Sb", 0.6325, 0.3675, 0.4041], ["Sb", 0.9089, 0.1082, 0.4069], ["Sb", 0.6274, 0.8804, 0.4043], ["Sb", 0.8788, 0.6217, 0.4056], ["In", 0.0001, 0.2498, 0.3581], ["In", 0.2428, 0.9909, 0.3597], ["In", 0.0064, 0.7564, 0.3607], ["In", 0.2555, 0.5031, 0.3599], ["In", 0.4982, 0.2498, 0.3573], ["In", 0.7559, 0.9981, 0.3593], ["In", 0.5035, 0.7543, 0.3586], ["In", 0.7548, 0.5011, 0.3587], ["Sb", 0.125, 0.125, 0.3133], ["Sb", 0.375, 0.375, 0.3133], ["Sb", 0.125, 0.625, 0.3133], ["Sb", 0.375, 0.875, 0.3133], ["Sb", 0.625, 0.125, 0.3133], ["Sb", 0.875, 0.375, 0.3133], ["Sb", 0.625, 0.625, 0.3133], ["Sb", 0.875, 0.875, 0.3133], ["In", 0.0, 0.0, 0.2686], ["In", 0.25, 0.25, 0.2686], ["In", 0.0, 0.5, 0.2686], ["In", 0.25, 0.75, 0.2686], ["In", 0.5, 0.0, 0.2686], ["In", 0.75, 0.25, 0.2686], ["In", 0.5, 0.5, 0.2686], ["In", 0.75, 0.75, 0.2686], ["Sb", 0.125, 0.375, 0.2238], ["Sb", 0.375, 0.125, 0.2238], ["Sb", 0.125, 0.875, 0.2238], ["Sb", 0.375, 0.625, 0.2238], ["Sb", 0.625, 0.375, 0.2238], ["Sb", 0.875, 0.125, 0.2238], ["Sb", 0.625, 0.875, 0.2238], ["Sb", 0.875, 0.625, 0.2238], ["In", 0.0, 0.25, 0.1791], ["In", 0.25, 0.0, 0.1791], ["In", 0.0, 0.75, 0.1791], ["In", 0.25, 0.5, 0.1791], ["In", 0.5, 0.25, 0.1791], ["In", 0.75, 0.0, 0.1791], ["In", 0.5, 0.75, 0.1791], ["In", 0.75, 0.5, 0.1791], ["Sb", 0.125, 0.125, 0.1343], ["Sb", 0.375, 0.375, 0.1343], ["Sb", 0.125, 0.625, 0.1343], ["Sb", 0.375, 0.875, 0.1343], ["Sb", 0.625, 0.125, 0.1343], ["Sb", 0.875, 0.375, 0.1343], ["Sb", 0.625, 0.625, 0.1343], ["Sb", 0.875, 0.875, 0.1343], ["In", 0.0024, 0.9982, 0.0895], ["In", 0.2571, 0.2459, 0.0856], ["In", 0.0054, 0.5005, 0.0875], ["In", 0.2395, 0.7571, 0.0881], ["In", 0.4901, 0.0125, 0.0885], ["In", 0.7449, 0.2542, 0.0923], ["In", 0.4848, 0.5142, 0.0899], ["In", 0.7476, 0.7543, 0.0893], ["Sb", 0.1323, 0.3766, 0.0393], ["Sb", 0.39, 0.1377, 0.0335], ["Sb", 0.1153, 0.8811, 0.0383], ["Sb", 0.3619, 0.6339, 0.0427], ["Sb", 0.6166, 0.3807, 0.0505], ["Sb", 0.8722, 0.1319, 0.0505], ["Sb", 0.6219, 0.8898, 0.0459], ["Sb", 0.8771, 0.6353, 0.0445], ["In", 0.9694, 0.2712, 0.0041], ["In", 0.274, 0.9821, 0.996], ["In", 0.9637, 0.7732, 0.9929], ["In", 0.2482, 0.5059, 0.9903], ["In", 0.5502, 0.2745, 0.9886], ["In", 0.717, 0.0483, 0.0065], ["In", 0.4796, 0.7829, 0.0044], ["In", 0.7667, 0.4784, 0.0107], ["Sc", 0.4088, 0.9987, 0.8619], ["Sc", 0.9609, 0.9782, 0.7], ["Sc", 0.4776, 0.2483, 0.7595], ["Ba", 0.4189, 0.2925, 0.6394], ["O", 0.0581, 0.7543, 0.6225], ["Sc", 0.533, 0.073, 0.6891], ["O", 0.2162, 0.4824, 0.6364], ["Sc", 0.0842, 0.3105, 0.6196], ["Sc", 0.8892, 0.1075, 0.8454], ["Sc", 0.875, 0.8267, 0.8385], ["O", 0.5724, 0.3796, 0.7603], ["O", 0.3609, 0.5488, 0.9543], ["Sc", 0.7347, 0.9486, 0.4973], ["O", 0.1603, 0.9647, 0.8072], ["Ba", 0.7078, 0.7271, 0.5646], ["O", 0.7776, 0.8068, 0.6304], ["Sc", 0.4435, 0.47, 0.9186], ["O", 0.7791, 0.448, 0.6698], ["O", 0.7983, 0.8028, 0.4921], ["Sc", 0.4899, 0.4452, 0.7147], ["Sc", 0.4822, 0.0022, 0.7793], ["O", 0.9644, 0.7354, 0.8668], ["Sc", 0.0814, 0.2584, 0.8385], ["O", 0.8645, 0.5624, 0.7432], ["Sc", 0.1616, 0.6065, 0.5094], ["O", 0.1639, 0.2317, 0.9309], ["O", 0.7033, 0.545, 0.6075], ["O", 0.4932, 0.4846, 0.5017], ["O", 0.8094, 0.7462, 0.8], ["Sc", 0.0162, 0.7957, 0.9129], ["O", 0.5471, 0.0815, 0.5682], ["O", 0.7106, 0.5371, 0.7903], ["Ba", 0.3137, 0.5144, 0.7967], ["O", 0.3346, 0.3031, 0.7834], ["O", 0.6306, 0.9553, 0.6944], ["Sc", 0.8539, 0.512, 0.6208], ["O", 0.446, 0.1357, 0.8055], ["Sc", 0.1325, 0.195, 0.685], ["O", 0.1814, 0.1254, 0.476], ["O", 0.003, 0.4478, 0.6232], ["O", 0.3861, 0.8851, 0.8986], ["O", 0.4037, 0.1537, 0.8818], ["O", 0.1645, 0.5873, 0.8594], ["O", 0.3925, 0.9231, 0.8157], ["O", 0.2095, 0.1464, 0.5515], ["O", 0.25, 0.7395, 0.9248], ["Ba", 0.7485, 0.2509, 0.6825], ["Sc", 0.2302, 0.4687, 0.692], ["O", 0.2161, 0.7429, 0.7953], ["O", 0.9501, 0.1872, 0.9547], ["O", 0.7711, 0.8765, 0.8746], ["O", 0.7141, 0.9288, 0.5487], ["Ba", 0.4439, 0.6735, 0.5127], ["O", 0.0046, 0.9604, 0.9152], ["Sc", 0.6635, 0.1322, 0.602], ["O", 0.5369, 0.7394, 0.9539], ["Sc", 0.5203, 0.9364, 0.5445], ["O", 0.1355, 0.9757, 0.5922], ["O", 0.9448, 0.9648, 0.834], ["O", 0.3493, 0.506, 0.7227], ["Sc", 0.0557, 0.4919, 0.8305], ["O", 0.6632, 0.1137, 0.4748], ["O", 0.067, 0.9615, 0.5181], ["O", 0.4507, 0.1235, 0.4931], ["O", 0.3974, 0.6342, 0.8902], ["Sc", 0.9143, 0.77, 0.6498], ["O", 0.1172, 0.569, 0.6925], ["O", 0.5317, 0.4367, 0.6612], ["O", 0.9392, 0.8263, 0.6992], ["O", 0.7221, 0.3502, 0.8315], ["O", 0.1271, 0.3671, 0.5665], ["O", 0.8082, 0.5008, 0.8948], ["O", 0.497, 0.3361, 0.8353], ["Sc", 0.3761, 0.2474, 0.8353], ["Sc", 0.3108, 0.099, 0.5118], ["O", 0.805, 0.3383, 0.745], ["Ba", 0.9627, 0.5174, 0.94], ["Sc", 0.6858, 0.438, 0.9217], ["O", 0.3894, 0.0717, 0.6749], ["O", 0.5903, 0.1693, 0.6489], ["O", 0.5009, 0.563, 0.8105], ["Sc", 0.8465, 0.953, 0.9175], ["O", 0.5541, 0.1178, 0.7418], ["Sc", 0.1808, 0.3661, 0.9042], ["O", 0.1077, 0.1806, 0.7931], ["Sc", 0.1059, 0.0434, 0.7647], ["O", 0.7177, 0.0031, 0.6175], ["O", 0.3599, 0.9765, 0.539], ["O", 0.3623, 0.3881, 0.578], ["O", 0.9634, 0.0231, 0.7503], ["O", 0.1313, 0.3883, 0.8014], ["O", 0.5731, 0.9287, 0.4933], ["O", 0.6725, 0.1801, 0.9758], ["O", 0.0467, 0.3904, 0.8758], ["Sc", 0.6332, 0.8905, 0.8467], ["O", 0.2077, 0.2388, 0.6417], ["O", 0.8762, 0.8156, 0.9446], ["Sc", 0.1186, 0.7165, 0.8364], ["Sc", 0.2813, 0.992, 0.705], ["Sc", 0.9953, 0.4653, 0.5575], ["O", 0.6204, 0.5552, 0.7136], ["O", 0.3628, 0.8616, 0.9758], ["Sc", 0.252, 0.5922, 0.9081], ["Ba", 0.7078, 0.7018, 0.9234], ["O", 0.2015, 0.1299, 0.7297], ["Sc", 0.5179, 0.6235, 0.8593], ["Sc", 0.2643, 0.1464, 0.9009], ["O", 0.173, 0.9162, 0.7379], ["Ba", 0.074, 0.7227, 0.7384], ["O", 0.265, 0.7255, 0.4954], ["O", 0.9268, 0.6159, 0.6508], ["Sc", 0.395, 0.3865, 0.5252], ["Sc", 0.0587, 0.1102, 0.9286], ["O", 0.1451, 0.6019, 0.4547], ["Sc", 0.058, 0.0714, 0.5599], ["O", 0.7908, 0.0247, 0.9584], ["Sc", 0.8101, 0.2804, 0.7955], ["O", 0.9983, 0.2495, 0.6656], ["Sc", 0.2407, 0.8954, 0.9118], ["O", 0.5786, 0.5176, 0.8917], ["Ba", 0.62, 0.7078, 0.7736], ["O", 0.0182, 0.1947, 0.5955], ["Sc", 0.1489, 0.2618, 0.5257], ["Sc", 0.0824, 0.58, 0.6371], ["O", 0.1588, 0.3431, 0.7149], ["Sc", 0.8308, 0.935, 0.5872], ["O", 0.4406, 0.3009, 0.7113], ["Sc", 0.094, 0.9822, 0.8543], ["Sc", 0.7356, 0.4806, 0.7406], ["O", 0.5194, 0.795, 0.5588], ["O", 0.8111, 0.1987, 0.6186], ["O", 0.2377, 0.9225, 0.6584], ["Sc", 0.596, 0.4335, 0.8113], ["Sc", 0.7465, 0.9369, 0.6624], ["O", 0.5969, 0.7469, 0.8566], ["O", 0.054, 0.7315, 0.5208], ["Ba", 0.9666, 0.4293, 0.7058], ["Sc", 0.577, 0.1698, 0.5241], ["Ba", 0.3097, 0.0563, 0.6107], ["O", 0.9061, 0.0588, 0.5743], ["Sc", 0.8629, 0.5983, 0.7951], ["O", 0.2282, 0.2559, 0.8617], ["Sc", 0.2709, 0.8825, 0.7832], ["Sc", 0.948, 0.8518, 0.5093], ["Sc", 0.4051, 0.7585, 0.9276], ["O", 0.3153, 0.435, 0.8927], ["O", 0.1612, 0.4882, 0.9405], ["O", 0.5226, 0.3015, 0.5348], ["Sc", 0.8678, 0.22, 0.5666], ["O", 0.7164, 0.5328, 0.9617], ["O", 0.1333, 0.8399, 0.875], ["O", 0.6286, 0.6353, 0.4742], ["O", 0.775, 0.1371, 0.8083], ["O", 0.0113, 0.187, 0.52], ["O", 0.2422, 0.0168, 0.8746], ["O", 0.5394, 0.3654, 0.9424], ["O", 0.2827, 0.5269, 0.5304], ["O", 0.9067, 0.4701, 0.8228], ["O", 0.2862, 0.2918, 0.4986], ["Sc", 0.1011, 0.9129, 0.6376], ["O", 0.9341, 0.9386, 0.6357], ["Ba", 0.2145, 0.8493, 0.5444], ["O", 0.0408, 0.6957, 0.9519], ["O", 0.9012, 0.5868, 0.5722], ["O", 0.0454, 0.1278, 0.8722], ["Ba", 0.6159, 0.1914, 0.8662], ["Sc", 0.9371, 0.1144, 0.6351], ["O", 0.9214, 0.2585, 0.8335], ["O", 0.8349, 0.0551, 0.6855], ["Ba", 0.7523, 0.0115, 0.7561], ["O", 0.0264, 0.6309, 0.8023], ["O", 0.6128, 0.9153, 0.7925], ["O", 0.5598, 0.0025, 0.8666], ["O", 0.9057, 0.8202, 0.5605], ["O", 0.8828, 0.9863, 0.4888], ["Sc", 0.2389, 0.4727, 0.58], ["Sc", 0.7998, 0.1805, 0.939], ["O", 0.7143, 0.2111, 0.5529], ["O", 0.3798, 0.9447, 0.7441], ["Sc", 0.1967, 0.2753, 0.7637], ["Sc", 0.6505, 0.523, 0.6591], ["Ba", 0.6732, 0.4138, 0.5504], ["O", 0.0394, 0.4884, 0.5056], ["O", 0.882, 0.3914, 0.987], ["O", 0.8169, 0.0976, 0.8921], ["O", 0.2048, 0.0253, 0.945], ["Sc", 0.8487, 0.3862, 0.8645], ["O", 0.0671, 0.0529, 0.6696], ["O", 0.1131, 0.5846, 0.5757], ["Sc", 0.0017, 0.6999, 0.5707], ["O", 0.873, 0.3737, 0.5647], ["O", 0.7588, 0.3025, 0.9086]]}, "structure_after_r2scan": {"lattice_angstrom": [[13.113, 0.0, 0.0], [0.0, 13.113, 0.0], [0.0, 0.0, 36.618]], "sites_fractional": [["In", 0.0148, 0.0603, 0.4779], ["In", 0.247, 0.2277, 0.4456], ["In", 0.0136, 0.5019, 0.4498], ["In", 0.2247, 0.723, 0.441], ["In", 0.5178, 0.0269, 0.4544], ["In", 0.7335, 0.1956, 0.439], ["In", 0.5366, 0.5104, 0.4507], ["In", 0.7239, 0.7228, 0.4486], ["Sb", 0.1253, 0.3655, 0.4047], ["Sb", 0.3812, 0.1149, 0.4015], ["Sb", 0.1109, 0.8836, 0.4107], ["Sb", 0.3878, 0.6182, 0.4049], ["Sb", 0.6311, 0.3636, 0.4054], ["Sb", 0.9032, 0.1085, 0.4072], ["Sb", 0.624, 0.8771, 0.4051], ["Sb", 0.8744, 0.619, 0.4065], ["In", 0.9977, 0.2482, 0.3584], ["In", 0.2412, 0.9885, 0.3603], ["In", 0.0038, 0.7537, 0.3613], ["In", 0.252, 0.4992, 0.3605], ["In", 0.4972, 0.2484, 0.3579], ["In", 0.7531, 0.9953, 0.36], ["In", 0.5013, 0.7521, 0.3589], ["In", 0.7522, 0.498, 0.3593], ["Sb", 0.125, 0.125, 0.3133], ["Sb", 0.375, 0.375, 0.3133], ["Sb", 0.125, 0.625, 0.3133], ["Sb", 0.375, 0.875, 0.3133], ["Sb", 0.625, 0.125, 0.3133], ["Sb", 0.875, 0.375, 0.3133], ["Sb", 0.625, 0.625, 0.3133], ["Sb", 0.875, 0.875, 0.3133], ["In", 0.0, 0.0, 0.2686], ["In", 0.25, 0.25, 0.2686], ["In", 0.0, 0.5, 0.2686], ["In", 0.25, 0.75, 0.2686], ["In", 0.5, 0.0, 0.2686], ["In", 0.75, 0.25, 0.2686], ["In", 0.5, 0.5, 0.2686], ["In", 0.75, 0.75, 0.2686], ["Sb", 0.125, 0.375, 0.2238], ["Sb", 0.375, 0.125, 0.2238], ["Sb", 0.125, 0.875, 0.2238], ["Sb", 0.375, 0.625, 0.2238], ["Sb", 0.625, 0.375, 0.2238], ["Sb", 0.875, 0.125, 0.2238], ["Sb", 0.625, 0.875, 0.2238], ["Sb", 0.875, 0.625, 0.2238], ["In", 0.0, 0.25, 0.1791], ["In", 0.25, 0.0, 0.1791], ["In", 0.0, 0.75, 0.1791], ["In", 0.25, 0.5, 0.1791], ["In", 0.5, 0.25, 0.1791], ["In", 0.75, 0.0, 0.1791], ["In", 0.5, 0.75, 0.1791], ["In", 0.75, 0.5, 0.1791], ["Sb", 0.125, 0.125, 0.1343], ["Sb", 0.375, 0.375, 0.1343], ["Sb", 0.125, 0.625, 0.1343], ["Sb", 0.375, 0.875, 0.1343], ["Sb", 0.625, 0.125, 0.1343], ["Sb", 0.875, 0.375, 0.1343], ["Sb", 0.625, 0.625, 0.1343], ["Sb", 0.875, 0.875, 0.1343], ["In", 0.9963, 0.0036, 0.0902], ["In", 0.254, 0.2494, 0.0857], ["In", 0.0033, 0.5017, 0.0873], ["In", 0.238, 0.7573, 0.0874], ["In", 0.4908, 0.0106, 0.0873], ["In", 0.7415, 0.2574, 0.092], ["In", 0.4846, 0.5152, 0.0884], ["In", 0.7393, 0.7603, 0.0884], ["Sb", 0.1267, 0.3741, 0.0387], ["Sb", 0.3859, 0.1419, 0.0343], ["Sb", 0.1079, 0.8835, 0.0406], ["Sb", 0.353, 0.6299, 0.0399], ["Sb", 0.6149, 0.3809, 0.0481], ["Sb", 0.8659, 0.1324, 0.0497], ["Sb", 0.604, 0.8794, 0.0409], ["Sb", 0.87, 0.6341, 0.0452], ["In", 0.9626, 0.2722, 0.0025], ["In", 0.2522, 0.9993, 0.9989], ["In", 0.968, 0.7656, 0.995], ["In", 0.2484, 0.4926, 0.9878], ["In", 0.549, 0.2659, 0.9874], ["In", 0.7129, 0.0386, 0.007], ["In", 0.4413, 0.7861, 0.9965], ["In", 0.7653, 0.4787, 0.0076], ["Sc", 0.4016, 0.996, 0.86], ["Sc", 0.9471, 0.9695, 0.7022], ["Sc", 0.4757, 0.2379, 0.7655], ["Ba", 0.4045, 0.2811, 0.6426], ["O", 0.0464, 0.7474, 0.624], ["Sc", 0.5175, 0.0732, 0.6935], ["O", 0.2041, 0.4741, 0.638], ["Sc", 0.0715, 0.3013, 0.6211], ["Sc", 0.8898, 0.087, 0.8459], ["Sc", 0.8686, 0.8063, 0.842], ["O", 0.58, 0.3683, 0.7593], ["O", 0.3652, 0.5107, 0.9513], ["Sc", 0.7254, 0.9408, 0.4983], ["O", 0.1556, 0.9545, 0.8102], ["Ba", 0.6992, 0.7168, 0.5674], ["O", 0.763, 0.801, 0.6324], ["Sc", 0.4455, 0.4423, 0.9129], ["O", 0.7698, 0.4361, 0.6702], ["O", 0.7887, 0.7952, 0.4934], ["Sc", 0.4849, 0.4285, 0.7168], ["Sc", 0.4718, 0.9808, 0.7815], ["O", 0.9631, 0.7223, 0.8716], ["Sc", 0.0777, 0.2419, 0.8388], ["O", 0.8546, 0.5505, 0.7444], ["Sc", 0.1508, 0.6002, 0.5113], ["O", 0.1563, 0.2268, 0.9313], ["O", 0.692, 0.5353, 0.6086], ["O", 0.4819, 0.4799, 0.502], ["O", 0.7978, 0.7262, 0.8046], ["Sc", 0.0178, 0.792, 0.9157], ["O", 0.5352, 0.0761, 0.5695], ["O", 0.7064, 0.5215, 0.7921], ["Ba", 0.311, 0.4984, 0.7998], ["O", 0.3276, 0.2858, 0.7847], ["O", 0.6144, 0.9539, 0.696], ["Sc", 0.8431, 0.5022, 0.6219], ["O", 0.4198, 0.105, 0.8112], ["Sc", 0.1206, 0.1844, 0.6862], ["O", 0.1797, 0.1064, 0.4754], ["O", 0.9919, 0.4406, 0.6244], ["O", 0.3958, 0.8855, 0.8995], ["O", 0.3993, 0.1474, 0.8848], ["O", 0.1656, 0.5713, 0.8602], ["O", 0.3857, 0.899, 0.8177], ["O", 0.2, 0.1366, 0.5528], ["O", 0.2866, 0.7203, 0.9212], ["Ba", 0.7374, 0.24, 0.6846], ["Sc", 0.2189, 0.4602, 0.6935], ["O", 0.2046, 0.7298, 0.7976], ["O", 0.9434, 0.1783, 0.9559], ["O", 0.7608, 0.8565, 0.8769], ["O", 0.7019, 0.9215, 0.5496], ["Ba", 0.4363, 0.6693, 0.5135], ["O", 0.9987, 0.9516, 0.9173], ["Sc", 0.649, 0.1271, 0.604], ["O", 0.5225, 0.7396, 0.952], ["Sc", 0.515, 0.9287, 0.5461], ["O", 0.1231, 0.9687, 0.5936], ["O", 0.9434, 0.9413, 0.8387], ["O", 0.3418, 0.4864, 0.7239], ["Sc", 0.0524, 0.4775, 0.8301], ["O", 0.6546, 0.1077, 0.4759], ["O", 0.0562, 0.9518, 0.5193], ["O", 0.441, 0.1172, 0.4941], ["O", 0.41, 0.5939, 0.8849], ["Sc", 0.9009, 0.7642, 0.6511], ["O", 0.1058, 0.5614, 0.6942], ["O", 0.5238, 0.4211, 0.6633], ["O", 0.9251, 0.8178, 0.7007], ["O", 0.7239, 0.3315, 0.8316], ["O", 0.1149, 0.3597, 0.5681], ["O", 0.8127, 0.4858, 0.8937], ["O", 0.4997, 0.3013, 0.8253], ["Sc", 0.3664, 0.2302, 0.8369], ["Sc", 0.3022, 0.0886, 0.5136], ["O", 0.8035, 0.3241, 0.746], ["Ba", 0.9682, 0.5205, 0.9357], ["Sc", 0.6902, 0.4228, 0.9191], ["O", 0.3764, 0.0638, 0.6774], ["O", 0.5761, 0.162, 0.6513], ["O", 0.5021, 0.5472, 0.8076], ["Sc", 0.8413, 0.9395, 0.9178], ["O", 0.5445, 0.1032, 0.7483], ["Sc", 0.1769, 0.3538, 0.9025], ["O", 0.0997, 0.1698, 0.7925], ["Sc", 0.0978, 0.03, 0.7668], ["O", 0.706, 0.9979, 0.6181], ["O", 0.3522, 0.9662, 0.5403], ["O", 0.347, 0.3755, 0.579], ["O", 0.9539, 0.0129, 0.7526], ["O", 0.1297, 0.3753, 0.8016], ["O", 0.5638, 0.9226, 0.494], ["O", 0.6711, 0.1707, 0.9766], ["O", 0.0398, 0.378, 0.8752], ["Sc", 0.6214, 0.8707, 0.8482], ["O", 0.1946, 0.2274, 0.6426], ["O", 0.8759, 0.8037, 0.9476], ["Sc", 0.1134, 0.7022, 0.8402], ["Sc", 0.2696, 0.9808, 0.7073], ["Sc", 0.9846, 0.458, 0.5586], ["O", 0.6143, 0.5437, 0.7146], ["O", 0.3284, 0.8793, 0.9744], ["Sc", 0.2643, 0.5747, 0.9063], ["Ba", 0.7044, 0.7033, 0.9307], ["O", 0.1908, 0.1157, 0.73], ["Sc", 0.5336, 0.5967, 0.856], ["Sc", 0.2592, 0.1351, 0.9039], ["O", 0.1621, 0.9033, 0.7402], ["Ba", 0.0604, 0.7144, 0.741], ["O", 0.2559, 0.7188, 0.4971], ["O", 0.9146, 0.6096, 0.6505], ["Sc", 0.3828, 0.3808, 0.5265], ["Sc", 0.0523, 0.1012, 0.9295], ["O", 0.1346, 0.5996, 0.4559], ["Sc", 0.0467, 0.0636, 0.5606], ["O", 0.7829, 0.0105, 0.9585], ["Sc", 0.813, 0.2632, 0.7961], ["O", 0.9867, 0.2398, 0.6661], ["Sc", 0.2587, 0.8793, 0.9194], ["O", 0.584, 0.4752, 0.8817], ["Ba", 0.6206, 0.6902, 0.7673], ["O", 0.0055, 0.1866, 0.596], ["Sc", 0.1406, 0.2546, 0.5282], ["Sc", 0.0705, 0.5733, 0.6391], ["O", 0.1499, 0.3314, 0.7149], ["Sc", 0.8184, 0.9281, 0.5885], ["O", 0.4432, 0.2809, 0.7151], ["Sc", 0.0978, 0.9643, 0.8592], ["Sc", 0.7274, 0.4624, 0.742], ["O", 0.5132, 0.7873, 0.5601], ["O", 0.7986, 0.1901, 0.6202], ["O", 0.2238, 0.9148, 0.6599], ["Sc", 0.5997, 0.4139, 0.8118], ["Sc", 0.729, 0.9316, 0.6636], ["O", 0.5675, 0.7385, 0.8708], ["O", 0.0437, 0.7243, 0.5226], ["Ba", 0.957, 0.4179, 0.7067], ["Sc", 0.5657, 0.1654, 0.5259], ["Ba", 0.2987, 0.0464, 0.6127], ["O", 0.8942, 0.0512, 0.5746], ["Sc", 0.8553, 0.5795, 0.7969], ["O", 0.2208, 0.2379, 0.8623], ["Sc", 0.2618, 0.8678, 0.7854], ["Sc", 0.9375, 0.8427, 0.511], ["Sc", 0.4359, 0.7431, 0.9087], ["O", 0.3168, 0.4086, 0.8874], ["O", 0.1641, 0.4799, 0.938], ["O", 0.5116, 0.2978, 0.5357], ["Sc", 0.8534, 0.2119, 0.5689], ["O", 0.705, 0.5248, 0.959], ["O", 0.1386, 0.8234, 0.8813], ["O", 0.6209, 0.6278, 0.4738], ["O", 0.7747, 0.1198, 0.8093], ["O", 0.0078, 0.1779, 0.5191], ["O", 0.2433, 0.0025, 0.8789], ["O", 0.545, 0.3448, 0.9389], ["O", 0.2716, 0.5187, 0.532], ["O", 0.9054, 0.4472, 0.8207], ["O", 0.275, 0.2837, 0.4998], ["Sc", 0.0874, 0.9051, 0.6389], ["O", 0.9214, 0.9302, 0.6365], ["Ba", 0.2037, 0.8424, 0.5464], ["O", 0.0558, 0.6964, 0.9551], ["O", 0.8891, 0.5785, 0.5729], ["O", 0.0445, 0.1116, 0.8727], ["Ba", 0.6171, 0.1771, 0.866], ["Sc", 0.9258, 0.1055, 0.6365], ["O", 0.9203, 0.2391, 0.835], ["O", 0.8211, 0.045, 0.6873], ["Ba", 0.7363, 0.9988, 0.7578], ["O", 0.0168, 0.6196, 0.8059], ["O", 0.6033, 0.8874, 0.7935], ["O", 0.557, 0.9922, 0.8627], ["O", 0.8935, 0.812, 0.5623], ["O", 0.8746, 0.9775, 0.4882], ["Sc", 0.2275, 0.4645, 0.5818], ["Sc", 0.7962, 0.1658, 0.939], ["O", 0.7016, 0.2053, 0.5545], ["O", 0.3685, 0.931, 0.7459], ["Sc", 0.1905, 0.2632, 0.7638], ["Sc", 0.6403, 0.5098, 0.6603], ["Ba", 0.6642, 0.4096, 0.5499], ["O", 0.0302, 0.4833, 0.5064], ["O", 0.8829, 0.3957, 0.9838], ["O", 0.8161, 0.0815, 0.8926], ["O", 0.1916, 0.0272, 0.9467], ["Sc", 0.8545, 0.3671, 0.865], ["O", 0.0513, 0.044, 0.6709], ["O", 0.1013, 0.5767, 0.5769], ["Sc", 0.9898, 0.6918, 0.5726], ["O", 0.8631, 0.3657, 0.5655], ["O", 0.7628, 0.2879, 0.9082]]}, "definitions": "The barrier for holes is the channel's valence edge less the insulator's, and that for electrons is the insulator's conduction edge less the channel's. By our own rule, the glass's valence edge passes over one filled level for every 20 anions, which in oxides usually puts it 0.2 to 0.7 eV under the highest, and with nitrogen can put it further. Its conduction edge passes over up to as many empty levels that are spread over fewer than ten atoms.", "notes_on_the_results": {"caveats": ["The channel has next to no gap in this calculation, and any that the real one has would lower the barrier for electrons."]}, "run_times": ["r²SCAN and HSE06 on the channel's crystal in our DFT code (8 atoms): 59 s on 16 vCPUs (AMD EPYC).", "melt, quench and vibrations of the glass with PET-MAD, 6 runs (108 atoms): 1,109 to 1,247 s each on 4 vCPUs (Intel Xeon).", "r²SCAN relaxation of the glass in our DFT code, 6 runs (108 atoms): 198 to 375 s each on 16 vCPUs (AMD EPYC, Intel Xeon).", "levels of the glass in our DFT code, once with HSE06 and twice with dielectric-dependent PBE0, 6 runs (108 atoms): 497 to 1,147 s each on 16 vCPUs (Intel Xeon).", "melt and quench of the insulator on the channel with PET-MAD, 10 runs (280 atoms): 749 to 1,735 s each on 16 vCPUs (AMD EPYC, Intel Xeon).", "r²SCAN relaxation of the stack in our DFT code, 10 runs (280 atoms): 552 to 1,532 s each on 16 vCPUs (AMD EPYC, Intel Xeon)."]}